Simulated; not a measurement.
{"formula": "Mn13Si2", "space_group": "P-1", "property": "magnetic ground state among collinear orders", "method": {"name": "r²SCAN", "program": "dft", "known_error": "On metals of V to Ni other than oxides and halides in our tests, it told rightly whether a magnet has a net moment or is an antiferromagnet in 82 of 96, made strong magnets' net moments 14% too large on average, and gave moments to 13 of 22 that have no magnetic order. Its competing phases and elements may have used any of our builds. Put on one zero, their energies agreed within 0.13 meV per atom in nine of ten, but about one magnetic run in fifty ended in another state."}, "notes": ["The moments are spins alone, and a site's is that within a sphere whose radius is about 0.4 of its atom's shortest bond.", "A label such as Mn1 counts that element's sites, in the structure's order.", "Plain r²SCAN's moments in the antiferromagnetic metals that we tested were about right where the measured ones are large, but 1 to 2 μB too high where those are about 2 μB or less. Plain r²SCAN also gives moments, small or large, to many metals that have no magnetic order.", "r²SCAN's large moments on Mn made several metals' volumes over 5% too large in our tests."], "caution": "Some of these results are doubtful; see the notes after them.", "values": {"magnetic_order": "antiferromagnetic", "kind_of_order_is_decided_in_this_method": false, "net_moment_μB_per_formula_unit": 0.0, "site_moments_μB": {"Mn1": [3.51, -3.51], "Mn2": [3.35, -3.35], "Mn3": [3.44, -3.44], "Mn4": [2.75, -2.75], "Mn5": [3.5, -3.5], "Mn6": [2.93, -2.93], "Mn7": [3.24, -3.24], "Si": [0.1, -0.1]}, "list_of_orders": [{"order": "spins opposed in all of the Mn2–Mn2 pairs at 2.57 Å, none of the Mn6–Mn6 pairs at 2.58 Å, all of the Mn5–Mn7 pairs at 2.63 Å and none of the Mn1–Mn7 pairs at 2.66 Å", "energy_meV_per_magnetic_atom": -164}, {"order": "the ground state's order (spins opposed in all of the Mn2–Mn2 pairs at 2.57 Å, none of the Mn6–Mn6 pairs at 2.58 Å, all of the Mn5–Mn7 pairs at 2.63 Å and all of the Mn1–Mn7 pairs at 2.66 Å)", "energy_meV_per_magnetic_atom": -159}, {"order": "spins opposed in none of the Mn2–Mn2 pairs at 2.57 Å, none of the Mn6–Mn6 pairs at 2.58 Å, all of the Mn5–Mn7 pairs at 2.63 Å and all of the Mn1–Mn7 pairs at 2.66 Å", "energy_meV_per_magnetic_atom": -129}, {"order": "parallel spins", "energy_meV_per_magnetic_atom": 0}]}, "structure": {"cell": {"a": 4.562, "b": 6.988, "c": 7.214, "alpha": 105.25, "beta": 103.03, "gamma": 109.23}, "sites": [["Mn", "1a", 0, 0, 0], ["Mn", "2i", 0.0193, 0.5325, 0.3354], ["Mn", "2i", 0.2032, 0.4082, 0.0017], ["Mn", "2i", 0.2303, 0.9345, 0.3333], ["Mn", "2i", 0.3675, 0.2626, 0.6678], ["Mn", "2i", 0.4008, 0.8067, -0.0024], ["Mn", "2i", 0.4143, 0.3229, 0.3336], ["Si", "2i", 0.1812, 0.8698, 0.666]], "relaxed_in": "r²SCAN", "starting_structure": "a calculated one from the Alexandria database"}, "ground_state": {"method": "r²SCAN", "program": "dft", "energy_above_hull_meV_per_atom": 80}, "notes_on_the_results": {"notes": ["By their coarse meshes of k-points, the list's energies can be several meV off.", "The crystal's relaxation moved far from the starting structure.", "The magnetic order is undecided, since the lowest states are too close to rank with confidence. One of them has a net moment of 3.6 μB per formula unit, and the values are for another. Spins are parallel out to 2.54 Å, and opposed in all of the Mn2–Mn2 pairs at 2.56 Å and in all of the Mn3–Mn3 pairs at 2.58 Å.", "This is the lowest state found from 78 collinear starts. The list's distances and energies, per Mn, are from rougher runs with fewer k-points, on one structure close to the final one. With the two compared states relaxed and with the full k-points, this state lies 70 meV per Mn below the state that parallel spins led to. The order that is lowest in the list ends 8.0 meV per Mn above this one. Some spins of a parallel start turned over by themselves, so there is no relaxed parallel state to compare with. The list leaves out further states, from −125 up."]}}